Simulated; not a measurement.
{"formula": "VIr5", "space_group": "Cmmm", "property": "electric field gradients and quadrupole couplings", "method": {"name": "r²SCAN", "program": "dft", "known_error": "These runs use's own PAW data, which differ from the ground state's."}, "notes": ["The gradients are for atoms at rest. Vzz is the tensor's principal value of largest size. A coupling is the size of eQVzz/h, for the isotope's tabulated quadrupole moment Q (Stone, IAEA, INDC(NDS)-0833, 2021). A site's number counts its element's sites in the structure's order.", "Spin–orbit coupling is left out, which can move the gradients at and beside Ir. In our tests it moved some heavy elements' by next to nothing, and Bi's in Bi₂Se₃ by over half."], "caution": "Some of these results are doubtful; see the notes after them.", "values": {"sites": {"V": {"Vzz_1e21_V_per_m2": 0.96, "asymmetry": 0.65, "isotope": "51V", "quadrupole_coupling_size_MHz": 1.2, "highest_NQR_line_MHz": 0.246}, "Ir1": {"Vzz_1e21_V_per_m2": -7.21, "asymmetry": 0.63, "Vzz_axis": "along b", "isotope": "191Ir", "quadrupole_coupling_size_MHz": 142, "highest_NQR_line_MHz": 75.7}, "Ir2": {"Vzz_1e21_V_per_m2": 4.73, "asymmetry": 0.57, "Vzz_axis": "along b", "isotope": "191Ir", "quadrupole_coupling_size_MHz": 93.3, "highest_NQR_line_MHz": 49.1}, "Ir3": {"Vzz_1e21_V_per_m2": 4.3, "asymmetry": 0.74, "Vzz_axis": "along b", "isotope": "191Ir", "quadrupole_coupling_size_MHz": 84.9, "highest_NQR_line_MHz": 46.1}}}, "structure": {"cell": {"a": 3.823, "b": 11.431, "c": 3.832}, "sites": [["V", "2a", 0, 0, 0], ["Ir", "2c", 0.5, 0, 0.5], ["Ir", "4i", 0, 0.3389, 0], ["Ir", "4j", 0, 0.1646, 0.5]], "relaxed_in": "r²SCAN", "starting_structure": "a calculated one from the Alexandria database"}, "ground_state": {"method": "r²SCAN", "program": "dft", "energy_above_hull_meV_per_atom": 15, "magnetic_order": "none"}, "notes_on_the_results": {"notes": ["By Löwdin's projections in the DFT code, Ir1's d orbitals hold 7.85 electrons, and dxy + dx²−y² − (dxz + dyz)/2 − dz² is +0.04, with z along the axis of Vzz; Ir2's d orbitals hold 7.89 electrons, and dxy + dx²−y² − (dxz + dyz)/2 − dz² is −0.01, with z along the axis of Vzz; Ir3's d orbitals hold 7.90 electrons, and dxy + dx²−y² − (dxz + dyz)/2 − dz² is −0.01, with z along the axis of Vzz. These counts move charge from anions to cations, so they compare only between sites with like neighbours, and to about 0.03 electron. A positive imbalance makes Vzz more positive, but uneven p orbitals, which aren't counted, often outweigh it.", "The gradient at Ir1, Ir2 and Ir3 is less sure than the known error says.", "At V, a coarser mesh of k-points may change the gradient by up to a quarter, or by 0.04 × 10²¹ V/m² where it is small."]}, "run_times": {"this_property": ["r²SCAN single point with electric field gradients (6 atoms, 4,500 k-points): 1.9 min on 4 vCPUs (Intel Xeon).", "r²SCAN single point with electric field gradients on a coarser k-mesh as a check (6 atoms, 2,112 k-points): 76 s on 4 vCPUs (Intel Xeon).", "r²SCAN single point (6 atoms, 972 k-points): 15 s on 4 vCPUs (AMD EPYC).", "Together these used 13 vCPU-minutes."]}}